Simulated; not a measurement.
{"formula": "Rh2SbO6", "space_group": "P4_2/mnm", "property": "Mössbauer parameters", "of": {"nucleus": "121Sb"}, "method": {"name": "r²SCAN", "program": "dft", "known_error": "In our tests its isomer shifts missed 16 measured ones by 0.5 mm/s on average, and its quadrupole couplings missed 83 measured ones of various elements, three of them Sb's, by 10% in the median."}, "notes": ["The parameters are for atoms at rest. Velocities are for the γ ray of 37.13 keV. The coupling is eQVzz, for the ground level's tabulated quadrupole moment Q of −543 mb (Stone, IAEA, INDC(NDS)-0833, 2021).", "The hyperfine field rests on the calculated magnetic order, leaves out its orbital and dipolar parts, and isn't given as a value. At Sb in Pd₂MnSb it was 15% too large (Phys. Rev. C 13, OSTI 7362589).", "The isomer shift is against InSb, from the density at the nucleus by a straight line that is fitted to the measured shifts of 16 sites. In our tests that line put InSb itself at +0.47 mm/s, and not at zero. How well it ranks similar crystals hasn't been tested.", "Spin–orbit coupling is left out, which can move the gradients at and beside Sb. In our tests it moved some heavy elements' by next to nothing, and Bi's in Bi₂Se₃ by over half.", "The gradients are those of the magnetic state, whose order, uneven filling of the orbitals or slight distortion can give a site a gradient or an asymmetry that the structure's symmetry forbids.", "The remaining notes are on the crystal's structure and ground state.", "Without a U, r²SCAN can turn an insulating oxide or halide with moments into a metal.", "r²SCAN can give a metal moments that are too large, or that the real one lacks, and can choose the wrong order."], "values": {"sites": {"Sb": {"isomer_shift_mm_per_s": 7.0, "quadrupole_coupling_mm_per_s": -3.29, "Vzz_1e21_V_per_m2": 7.51, "asymmetry": 0.24, "Vzz_axis": "at right angles to c", "contact_hyperfine_field_T": null}}}, "structure": {"cell": {"a": 4.571, "c": 9.368}, "sites": [["Rh", "4e", 0, 0, 0.3322], ["Sb", "2a", 0, 0, 0], ["O", "4f", 0.3071, 0.3071, 0], ["O", "8j", 0.3063, 0.3063, 0.3341]], "relaxed_in": "r²SCAN", "starting_structure": "a calculated one from the Alexandria database"}, "ground_state": {"method": "r²SCAN", "program": "dft", "energy_above_hull_meV_per_atom": 6, "magnetic_order": "ferromagnetic"}, "notes_on_the_results": {"notes": ["At Sb the calculation gives a contact hyperfine field of −7.0 T, counted as positive along the crystal's net spin moment.", "By Löwdin's projections, Sb's valence shell holds 1.04 s and 1.74 p electrons, of which the p orbital along the axis of Vzz holds 0.57 electrons, and the two across it 0.58 each on average. These counts move charge from anions to cations, so they compare only between sites with like neighbours, and to about 0.03 electron. In our tests an imbalance of under 0.2 electron followed the gradient poorly. In a few test crystals an s electron was worth about −19 mm/s of shift, and a p electron +1."]}, "run_times": {"this_property": ["r²SCAN single point with electric field gradients, 2 runs (18 atoms, spin-polarised): 25 s (486 k-points) and 38 s (968 k-points) on 16 vCPUs (AMD EPYC).", "r²SCAN single point (18 atoms, 512 k-points, spin-polarised): 32 s on 16 vCPUs (AMD EPYC).", "Together these used 25 vCPU-minutes."]}}